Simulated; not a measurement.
{"formula": "Mg2Au5Ga", "space_group": "Pbam", "property": "electric field gradients and quadrupole couplings", "method": {"name": "r²SCAN", "program": "dft", "known_error": "These runs use's own PAW data, which differ from the ground state's."}, "notes": ["The gradients are for atoms at rest. Vzz is the tensor's principal value of largest size. A coupling is the size of eQVzz/h, for the isotope's tabulated quadrupole moment Q (Stone, IAEA, INDC(NDS)-0833, 2021). A site's number counts its element's sites in the structure's order.", "Spin–orbit coupling is left out, which can move the gradients at and beside Au. In our tests it moved some heavy elements' by next to nothing, and Bi's in Bi₂Se₃ by over half."], "caution": "Some of these results are doubtful; see the notes after them.", "values": {"sites": {"Mg": {"Vzz_1e21_V_per_m2": 0.34, "asymmetry": 0.75, "isotope": "25Mg", "quadrupole_coupling_size_MHz": 1.62, "highest_NQR_line_MHz": 0.447}, "Au1": {"Vzz_1e21_V_per_m2": 9.89, "asymmetry": 0.55, "Vzz_axis": "at 31° to its shortest bond (to Ga)", "isotope": "197Au", "quadrupole_coupling_size_MHz": 131, "highest_NQR_line_MHz": 68.6}, "Au2": {"Vzz_1e21_V_per_m2": 5.24, "asymmetry": 0.59, "Vzz_axis": "at 54° to its shortest bond (to Ga)", "isotope": "197Au", "quadrupole_coupling_size_MHz": 69.3, "highest_NQR_line_MHz": 36.6}, "Au3": {"Vzz_1e21_V_per_m2": -9.33, "asymmetry": 0.32, "Vzz_axis": "along a (towards a neighbouring Au)", "isotope": "197Au", "quadrupole_coupling_size_MHz": 123, "highest_NQR_line_MHz": 62.7}, "Ga": {"Vzz_1e21_V_per_m2": -2.91, "asymmetry": 0.89, "isotope": "69Ga", "quadrupole_coupling_size_MHz": 12.0, "highest_NQR_line_MHz": 6.76}}}, "structure": {"cell": {"a": 5.655, "b": 11.201, "c": 4.326}, "sites": [["Mg", "4g", 0.1818, 0.1411, 0], ["Au", "2b", 0, 0, 0.5], ["Au", "4g", 0.1887, 0.396, 0], ["Au", "4h", 0.0616, 0.7418, 0.5], ["Ga", "2d", 0, 0.5, 0.5]], "relaxed_in": "r²SCAN", "starting_structure": "a calculated one from the Alexandria database"}, "ground_state": {"method": "r²SCAN", "program": "dft", "energy_above_hull_meV_per_atom": 34, "magnetic_order": "none"}, "notes_on_the_results": {"notes": ["At Au1, a coarser mesh of k-points changes the gradient by 6%.", "At Au2, a coarser mesh of k-points changes the gradient by 9%.", "At Au3, a coarser mesh of k-points changes the gradient by 6%.", "By Löwdin's projections in the DFT code, Au1's d orbitals hold 9.75 electrons, and dxy + dx²−y² − (dxz + dyz)/2 − dz² is +0.02, with z along the axis of Vzz; Au2's d orbitals hold 9.74 electrons, and dxy + dx²−y² − (dxz + dyz)/2 − dz² is 0.00, with z along the axis of Vzz; Au3's d orbitals hold 9.76 electrons, and dxy + dx²−y² − (dxz + dyz)/2 − dz² is 0.00, with z along the axis of Vzz. These counts move charge from anions to cations, so they compare only between sites with like neighbours, and to about 0.03 electron. A positive imbalance makes Vzz more positive, but uneven p orbitals, which aren't counted, often outweigh it.", "The gradient at Au1, Au2 and Au3 is less sure than the known error says. Those of linear gold(I) were 11 to 38% too small, and those of square-planar gold(III) up to 1.9 mm/s off, most of all where the measured one is near zero.", "At Mg and Ga, a coarser mesh of k-points may change the gradient by up to a quarter, or by 0.04 × 10²¹ V/m² where it is small.", "Where the asymmetry is near 1, Vzz's sign and axis say little."]}, "run_times": {"this_property": ["r²SCAN single point with electric field gradients (16 atoms, 640 k-points): 1.7 min on 4 vCPUs (Intel Xeon).", "r²SCAN single point with electric field gradients on a coarser k-mesh as a check (16 atoms, 336 k-points): 66 s on 4 vCPUs (Intel Xeon).", "r²SCAN single point (16 atoms, 288 k-points): 22 s on 16 vCPUs (Intel Xeon).", "Together these used 17 vCPU-minutes."]}}